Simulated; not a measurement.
{"formula": "BaHgSe2", "space_group": "Pmc2_1", "property": "the gap in a hybrid that is tuned to an exact condition in this crystal", "method": {"name": "an optimally tuned hybrid, starting from the crystal as relaxed in r²SCAN+rVV10", "program": "Our DFT code; Quantum ESPRESSO 7.5 and the patched development version 8.0dev_s227 for the tuning; Wannier90 4.0.3", "run_in": "an optimally tuned hybrid with spin–orbit coupling", "in_general": "It is a PBE-based variant of Wing et al.'s hybrid (arXiv:2012.03278). Exact exchange has a share 1/ε∞ at long range. At short range it is tuned until removing an electron from a valence Wannier function costs its level's depth. Elements beyond Ni bring spin–orbit coupling. On 16 simple solids' measured cells, ours missed measured gaps by 0.13 eV on average, 0.4 at worst, allowing for omitted zero-point motion. Quantum ESPRESSO gives the energies, Wannier90 the function, pydefect the images' term and our DFT code the bands. Our own scripts find the share and the function's level and spread, and take spin–orbit coupling and off-mesh edges from a simpler hybrid.", "caveats": ["With r²SCAN's permittivity in place of a hybrid's, this version's gaps lay 0.1 eV under the published method's on average in 16 solids, and 0.3 eV under at most."]}, "notes": ["The crystal as relaxed in r²SCAN+rVV10 was calculated, with no atom moved, in a hybrid based on PBE whose share of exact exchange changes smoothly with the distance between electrons, from one value to another, and is half-way at 1.3 Å. That distance, set by a range parameter of 0.2 per bohr, is held fixed. Quantum ESPRESSO and Wannier90 tuned the share, and our DFT code gave the bands.", "The share at short range was tuned on a Wannier function of the topmost isolated valence bands (6 per formula unit), the one whose mean level was highest in a first trial. Its centre is at Se, and its spread is 2.92 Å².", "None of the solids behind this hybrid's stated error has an element beyond Ba, so its error here may be larger."], "structure": {"cell": {"a": 4.374, "b": 14.906, "c": 7.608}, "sites": [["Ba", "2a", 0, 0.1012, 0], ["Ba", "2a", 0, 0.3916, 0.3201], ["Hg", "2b", 0.5, 0.1433, 0.5066], ["Hg", "2b", 0.5, 0.3515, 0.8395], ["Se", "2a", 0, 0.2263, 0.621], ["Se", "2b", 0.5, 0.0164, 0.2755], ["Se", "2b", 0.5, 0.2603, 0.1116], ["Se", "2b", 0.5, 0.4701, 0.6113]], "relaxed_in": "r²SCAN+rVV10", "starting_structure": "a measured one from the Crystallography Open Database"}, "values": {"band_gap_by_the_optimally_tuned_hybrid_in_eV": 1.83, "excess_of_the_least_direct_gap_over_the_band_gap_by_the_optimally_tuned_hybrid_in_eV": 0.07, "tuned_share_of_exact_exchange_at_short_range_in_%": 33.8, "spread_of_the_Wannier_function_that_it's_tuned_on_in_Å²": 2.92}, "notes_on_the_results": {"notes": ["At long range the share is 14.2%, the inverse of the electronic permittivity, which by perturbation theory in r²SCAN is 7.03, the mean of the principal values 6.90, 7.04 and 7.15.", "In exact theory, taking an electron out of the highest filled level costs just that level's depth. A solid's bands are too spread out to show whether a hybrid obeys this, so it is asked of the function. In a cell of 64 atoms, with 0.23 eV added for the hole's periodic images, taking the electron out cost 0.14 eV more than the depth at a share of 26%, and within 0.01 eV of the depth at a share of 34%. A straight line through those gives the tuned share, 33.8%. An error of a tenth in the images' term would move that by 1.3 points.", "Band gap in the tuned hybrid, with spin–orbit coupling: 1.83 eV, indirect, from a point near k = (0.06, 0, 0) to the zone-boundary point k = (0, 0.5, 0). At their nearest, the two edges' k-points lie 0.23 Å⁻¹ apart. The least direct gap is 1.90 eV, at the zone-boundary point k = (0, 0.5, 0). Without the coupling the band gap is 1.93 eV. The change that the coupling makes was found on a coarser k-mesh. Here k is in the reciprocal axes of the conventional cell."]}, "run_times": {"this_calculation": ["Our DFT code, r²SCAN DFPT permittivity and Born charges with their ground state (16 atoms, 60 k-points, 180-point k-mesh for the density and further k-points of its own for the field's response): 4.8 min on 16 vCPUs (Intel Xeon).", "pydefect, image-charge correction: 2 s on 4 vCPUs (AMD EPYC).", "Our DFT code, PBE-based global hybrid single point with band energies (16 atoms, 30 k-points, bands at 6 k-points): 1.9 min on 32 vCPUs (AMD EPYC).", "Our DFT code, PBE-based global hybrid single point with band energies (16 atoms, 8 k-points, bands at 4 k-points): 2.5 min on 16 vCPUs (Intel Xeon).", "Our DFT code, range-separated hybrid single point (16 atoms, 30 k-points): 87 s on 32 vCPUs (AMD EPYC).", "Our DFT code, range-separated hybrid single point (16 atoms, 8 k-points): 99 s on 16 vCPUs (Intel Xeon).", "Our DFT code, r²SCAN+SOC single point with band energies (16 atoms, 12 k-points, with a search for the band edges over many further k-points): 38 s on 16 vCPUs (Intel Xeon).", "Our DFT code, PBE-based global hybrid+SOC single point with band energies (16 atoms, 8 k-points, bands at 3 k-points): 4.1 min on 32 vCPUs (AMD EPYC)."]}}